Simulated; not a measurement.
{"formula": "CrPt6Ag", "space_group": "P4/mmm", "property": "magnetocrystalline anisotropy and orbital moments", "method": {"name": "r²SCAN with spin–orbit coupling, in the projected form, by second variation, summed by tetrahedra", "program": "dft", "known_error": "On 20 ferromagnetic metals in our tests, given their measured structures and orders, it had the measured easy direction for 16 and the anisotropy constant within a factor of two for 10, but another order can reverse its sign. r²SCAN has no unique form for spins that can tilt. On 60 random magnets with small cells, in the DFT code but with smearing, older PAW data and coarser k-meshes, the spin–orbit part in its multicollinear form, which we trust less, differed from the projected form's by a median of 21%, and had the other sign for 6. In the projected form, second variation came within 10% of self-consistent runs for 56 of the 58 of those that had both."}, "notes": ["In the calculated order, spins are parallel out to 5.56 Å, and opposed in 1/3 of the Cr–Cr pairs at 7.86 Å and in half at 8.79 Å. The real crystal's pattern can be another.", "With so heavy an element, second variation can be a third off a self-consistent result.", "The anisotropy is for 0 K, and includes the dipolar energy. We haven't tested the orbital moments against measurements.", "An element's sites are numbered as they come in the structure.", "The remaining notes are on the crystal's structure and ground state.", "r²SCAN puts the magnetic metals Cr, Fe and Co too low in energy beside many of their compounds, so one that has been made can seem unstable, most of all where that element is among its competing phases.", "r²SCAN can give a metal moments that are too large, or that the real one lacks, and can choose the wrong order."], "structure": {"cell": {"a": 3.934, "c": 7.855}, "sites": [["Cr", "1a", 0, 0, 0], ["Pt", "1c", 0.5, 0.5, 0], ["Pt", "1d", 0.5, 0.5, 0.5], ["Pt", "4i", 0, 0.5, 0.2405], ["Ag", "1b", 0, 0, 0.5]], "relaxed_in": "r²SCAN", "starting_structure": "a calculated one from the Alexandria database"}, "values": {"anisotropy_constant_MJ_per_m3": -6.14, "anisotropy_energy_meV_per_magnetic_atom": -4.7, "easy_plane_at_right_angles_to": "c", "direction_is_clear_of_the_k_point_error": true, "orbital_moments_μB": {"spins along c": {"Cr": 0.097, "Pt1": -0.047}, "spins along a": {"Cr": 0.135, "Pt1": -0.032}}}, "ground_state": {"method": "r²SCAN", "program": "dft", "energy_above_hull_meV_per_atom": 22, "magnetic_order": "antiferromagnetic"}, "notes_on_the_results": {"notes": ["Spin–orbit coupling is added to the collinear state by second variation. In r²SCAN the spin moments within atomic spheres are Cr ±2.91, Pt1 ±0.07 μB.", "The spins lie in the plane at right angles to c. Along c they cost 4.66 meV per magnetic atom more, so K = −6.14 MJ/m³, to within about 0.41 from the k-points and how they are summed.", "In meV per magnetic atom, the energy along a less that along c is made of −4.17 from spin–orbit coupling in second variation with smearing, −0.43 from removing the smearing and −0.06 from the dipolar fields between the atoms (without a sample's shape). Half the change in each element's spin–orbit energy is Cr +0.51, Pt −4.11, Ag +0.01. That splits what two elements cause together equally between them, and would add up to the first part if second order were exact.", "Orbital moments are means over a site's atoms, projected on orthogonalised (Löwdin) atomic orbitals, in second variation, and positive where parallel to the atom's spin.", "The dipolar part is summed over the spin density of the run without spin–orbit coupling. It leaves out each atom's field on itself, taking an atom to be all the points that lie nearest to it.", "In its projected form, r²SCAN sees the spin density only along the direction that is being tested, so a tilt of the spins away from that direction has no exchange field.", "The finest k-mesh has 1,600 points. The directions' energies are summed on it by tetrahedra, which have no smearing but converge more slowly with the k-mesh. The density, the spin and orbital moments and the elements' shares have a Gaussian smearing of 0.1 eV. The PAW data and the cutoff, of 627 eV, are the defaults of the DFT code."]}, "run_times": {"this_property": ["r²SCAN single point (16 atoms, 200 k-points, spin-polarised): 78 s on 8 vCPUs (Intel Xeon).", "NumPy and SciPy, dipolar sum over the spin density: 13 s on 8 vCPUs (Intel Xeon).", "r²SCAN single point with force-theorem magnetic anisotropy, continued from the converged state (16 atoms, 200 k-points, 1,600-point k-mesh for the non-self-consistent bands, spin-polarised): 10 min on 8 vCPUs (Intel Xeon).", "Together these used 93 vCPU-minutes."]}}